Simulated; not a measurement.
{"series": "Ions by the loss of X from InMeX, in the gas", "what_changes": "the ligand X", "about": "These values are gathered from the members' own records, and the series may have further members that aren't given here. A pair of members is compared in the methods that have both. The methods disagree on it if two put it in opposite orders, each by more than any stated margin, and it's otherwise too close to tell if one is within that margin. Signs are counted likewise. A percentage is null where the mean size is within the margin. Agreement between methods doesn't show that they're right.", "quantities": [{"quantity": "the threshold at 0 K of dissociative attachment, with the electron on what is lost, in eV", "methods_and_checks": ["A threshold is the least energy that an electron has to bring for the parts at rest, with no barrier or resonance calculated, and a negative one means that the step gives out energy. Single points in PySCF, in a triple-zeta basis with diffuse functions (quadruple zeta for CCSD(T)), on ωB97X-D3(BJ) structures, with a shared spin–orbit shift and, unless the value is vertical, zero-point energy. A member may never have been made. Each ion has the lowest form that any start reached. Other isomers weren't searched for, and may lie lower. Thresholds of attachment aren't checked against measurements."], "members": [{"member": "e⁻ + InCpMe → InMe + Cp⁻ (X = Cp)", "ωB97M-V": -0.63, "PBE0-D3(BJ)": -0.53, "r²SCAN-D4": -0.41, "B2GP-PLYP-D3(BJ)": -0.59, "CCSD(T)": -0.62}, {"member": "e⁻ + In(MeCp)Me → InMe + MeCp⁻ (X = MeCp, methylcyclopentadienyl)", "ωB97M-V": -0.52, "PBE0-D3(BJ)": -0.43, "r²SCAN-D4": -0.32, "B2GP-PLYP-D3(BJ)": -0.47, "CCSD(T)": -0.52}, {"member": "e⁻ + In(EtCp)Me → InMe + EtCp⁻ (X = EtCp, ethylcyclopentadienyl)", "ωB97M-V": -0.58, "PBE0-D3(BJ)": -0.48, "r²SCAN-D4": -0.38, "B2GP-PLYP-D3(BJ)": -0.51}, {"member": "e⁻ + In(C5Me5)Me → InMe + C5Me5⁻ (X = C5Me5, pentamethylcyclopentadienyl)", "ωB97M-V": -0.33, "PBE0-D3(BJ)": -0.25, "r²SCAN-D4": -0.16, "B2GP-PLYP-D3(BJ)": -0.2}, {"member": "e⁻ + In(allyl)Me → InMe + allyl⁻ (X = allyl, allyl)", "ωB97M-V": 0.03, "PBE0-D3(BJ)": 0.14, "r²SCAN-D4": 0.17, "B2GP-PLYP-D3(BJ)": 0.05, "CCSD(T)": 0.03}, {"member": "e⁻ + InHMe → InMe + H⁻ (X = H)", "ωB97M-V": 0.65, "PBE0-D3(BJ)": 0.79, "r²SCAN-D4": 0.83, "B2GP-PLYP-D3(BJ)": 0.74, "CCSD(T)": 0.6}, {"member": "e⁻ + InMe2 → InMe + CH3⁻ (X = Me)", "ωB97M-V": 1.06, "PBE0-D3(BJ)": 1.19, "r²SCAN-D4": 1.2, "B2GP-PLYP-D3(BJ)": 1.05, "CCSD(T)": 0.97}, {"member": "e⁻ + InMeEt → InMe + C2H5⁻ (X = Et)", "ωB97M-V": 1.13, "PBE0-D3(BJ)": 1.27, "r²SCAN-D4": 1.28, "B2GP-PLYP-D3(BJ)": 1.16, "CCSD(T)": 1.07}, {"member": "e⁻ + InMe(nPr) → InMe + nPr⁻ (X = nPr, propyl)", "ωB97M-V": 1.0, "PBE0-D3(BJ)": 1.1, "r²SCAN-D4": 1.1, "B2GP-PLYP-D3(BJ)": 1.0, "CCSD(T)": 0.92}, {"member": "e⁻ + InMe(iPr) → InMe + iPr⁻ (X = iPr, isopropyl)", "ωB97M-V": 1.0, "PBE0-D3(BJ)": 1.1, "r²SCAN-D4": 1.09, "B2GP-PLYP-D3(BJ)": 1.02, "CCSD(T)": 0.94}, {"member": "e⁻ + InMe(nBu) → InMe + nBu⁻ (X = nBu, butyl)", "ωB97M-V": 0.97, "PBE0-D3(BJ)": 1.09, "r²SCAN-D4": 1.08, "B2GP-PLYP-D3(BJ)": 0.98, "CCSD(T)": 0.88}, {"member": "e⁻ + InMe(iBu) → InMe + iBu⁻ (X = iBu, isobutyl)", "ωB97M-V": 0.92, "PBE0-D3(BJ)": 1.03, "r²SCAN-D4": 1.01, "B2GP-PLYP-D3(BJ)": 0.93, "CCSD(T)": 0.84}, {"member": "e⁻ + InMe(tBu) → InMe + tBu⁻ (X = tBu, tert-butyl)", "ωB97M-V": 0.79, "PBE0-D3(BJ)": 0.85, "r²SCAN-D4": 0.83, "B2GP-PLYP-D3(BJ)": 0.79, "CCSD(T)": 0.7}, {"member": "e⁻ + InMe(CF3) → InMe + CF3⁻ (X = CF3, trifluoromethyl)", "ωB97M-V": -0.58, "PBE0-D3(BJ)": -0.36, "r²SCAN-D4": -0.32, "B2GP-PLYP-D3(BJ)": -0.56, "CCSD(T)": -0.63}, {"member": "e⁻ + InMe(vinyl) → InMe + C2H3⁻ (X = vinyl, vinyl)", "ωB97M-V": 0.76, "PBE0-D3(BJ)": 0.92, "r²SCAN-D4": 0.94, "B2GP-PLYP-D3(BJ)": 0.81, "CCSD(T)": 0.73}, {"member": "e⁻ + InMePh → InMe + Ph⁻ (X = Ph)", "ωB97M-V": 0.43, "PBE0-D3(BJ)": 0.61, "r²SCAN-D4": 0.63, "B2GP-PLYP-D3(BJ)": 0.52, "CCSD(T)": 0.42}, {"member": "e⁻ + InMe(SiH3) → InMe + SiH3⁻ (X = SiH3, silyl)", "ωB97M-V": -0.32, "PBE0-D3(BJ)": -0.17, "r²SCAN-D4": -0.14, "B2GP-PLYP-D3(BJ)": -0.18, "CCSD(T)": -0.36}, {"member": "e⁻ + InMe(SiMe3) → InMe + SiMe3⁻ (X = SiMe3, trimethylsilyl)", "ωB97M-V": 0.21, "PBE0-D3(BJ)": 0.4, "r²SCAN-D4": 0.41, "B2GP-PLYP-D3(BJ)": 0.31, "CCSD(T)": 0.12}, {"member": "e⁻ + InMeF → InMe + F⁻ (X = F)", "ωB97M-V": 0.31, "PBE0-D3(BJ)": 0.4, "r²SCAN-D4": 0.58, "B2GP-PLYP-D3(BJ)": 0.24, "CCSD(T)": 0.27}, {"member": "e⁻ + InMeCl → InMe + Cl⁻ (X = Cl)", "ωB97M-V": -0.81, "PBE0-D3(BJ)": -0.68, "r²SCAN-D4": -0.59, "B2GP-PLYP-D3(BJ)": -0.8, "CCSD(T)": -0.85}, {"member": "e⁻ + InMeBr → InMe + Br⁻ (X = Br)", "ωB97M-V": -1.04, "PBE0-D3(BJ)": -0.9, "r²SCAN-D4": -0.81, "B2GP-PLYP-D3(BJ)": -0.99, "CCSD(T)": -1.09}, {"member": "e⁻ + InMeI → InMe + I⁻ (X = I)", "ωB97M-V": -1.34, "PBE0-D3(BJ)": -1.18, "r²SCAN-D4": -1.12, "B2GP-PLYP-D3(BJ)": -1.22, "CCSD(T)": -1.39}, {"member": "e⁻ + InMe(NCO) → InMe + NCO⁻ (X = NCO, isocyanato)", "ωB97M-V": -0.91, "PBE0-D3(BJ)": -0.76, "r²SCAN-D4": -0.64, "B2GP-PLYP-D3(BJ)": -0.9, "CCSD(T)": -1.01}, {"member": "e⁻ + InMe(NH2) → InMe + NH2⁻ (X = NH2, amido)", "ωB97M-V": 0.97, "PBE0-D3(BJ)": 1.08, "r²SCAN-D4": 1.14, "B2GP-PLYP-D3(BJ)": 0.93, "CCSD(T)": 0.87}, {"member": "e⁻ + InMe(NHMe) → InMe + NHMe⁻ (X = NHMe, methylamido)", "ωB97M-V": 0.91, "PBE0-D3(BJ)": 1.01, "r²SCAN-D4": 1.07, "B2GP-PLYP-D3(BJ)": 0.94, "CCSD(T)": 0.87}, {"member": "e⁻ + InMe(NHtBu) → InMe + NHtBu⁻ (X = NHtBu, tert-butylamido)", "ωB97M-V": 0.64, "PBE0-D3(BJ)": 0.74, "r²SCAN-D4": 0.75, "B2GP-PLYP-D3(BJ)": 0.66, "CCSD(T)": 0.59}, {"member": "e⁻ + InMe(NMe2) → InMe + NMe2⁻ (X = NMe2, dimethylamido)", "ωB97M-V": 0.56, "PBE0-D3(BJ)": 0.62, "r²SCAN-D4": 0.66, "B2GP-PLYP-D3(BJ)": 0.6, "CCSD(T)": 0.57}, {"member": "e⁻ + InMe(NEtMe) → InMe + NEtMe⁻ (X = NEtMe, ethylmethylamido)", "ωB97M-V": 0.46, "PBE0-D3(BJ)": 0.53, "r²SCAN-D4": 0.56, "B2GP-PLYP-D3(BJ)": 0.5, "CCSD(T)": 0.46}, {"member": "e⁻ + InMe(NEt2) → InMe + NEt2⁻ (X = NEt2, diethylamido)", "ωB97M-V": 0.36, "PBE0-D3(BJ)": 0.43, "r²SCAN-D4": 0.45, "B2GP-PLYP-D3(BJ)": 0.41, "CCSD(T)": 0.36}, {"member": "e⁻ + InMe(NiPr2) → InMe + NiPr2⁻ (X = NiPr2, diisopropylamido)", "ωB97M-V": 0.3, "PBE0-D3(BJ)": 0.37, "r²SCAN-D4": 0.38, "B2GP-PLYP-D3(BJ)": 0.34}, {"member": "e⁻ + InMe(OH) → InMe + OH⁻ (X = OH, hydroxo)", "ωB97M-V": 0.73, "PBE0-D3(BJ)": 0.85, "r²SCAN-D4": 0.97, "B2GP-PLYP-D3(BJ)": 0.68, "CCSD(T)": 0.65}, {"member": "e⁻ + InMe(OMe) → InMe + OCH3⁻ (X = OMe, methoxo)", "ωB97M-V": 0.33, "PBE0-D3(BJ)": 0.39, "r²SCAN-D4": 0.51, "B2GP-PLYP-D3(BJ)": 0.35, "CCSD(T)": 0.32}, {"member": "e⁻ + InMe(OEt) → InMe + OEt⁻ (X = OEt, ethoxo)", "ωB97M-V": 0.22, "PBE0-D3(BJ)": 0.28, "r²SCAN-D4": 0.38, "B2GP-PLYP-D3(BJ)": 0.24, "CCSD(T)": 0.2}, {"member": "e⁻ + InMe(OiPr) → InMe + OiPr⁻ (X = OiPr, isopropoxo)", "ωB97M-V": 0.17, "PBE0-D3(BJ)": 0.24, "r²SCAN-D4": 0.33, "B2GP-PLYP-D3(BJ)": 0.18, "CCSD(T)": 0.14}, {"member": "e⁻ + InMe(OtBu) → InMe + OtBu⁻ (X = OtBu, tert-butoxo)", "ωB97M-V": 0.15, "PBE0-D3(BJ)": 0.23, "r²SCAN-D4": 0.31, "B2GP-PLYP-D3(BJ)": 0.18, "CCSD(T)": 0.12}, {"member": "e⁻ + InMe(OSiH3) → InMe + SiH3O⁻ (X = OSiH3, siloxo)", "ωB97M-V": -0.45, "PBE0-D3(BJ)": -0.37, "r²SCAN-D4": -0.28, "B2GP-PLYP-D3(BJ)": -0.39, "CCSD(T)": -0.47}, {"member": "e⁻ + InMe(OSiMe3) → InMe + OSiMe3⁻ (X = OSiMe3, trimethylsiloxo)", "ωB97M-V": -0.25, "PBE0-D3(BJ)": -0.14, "r²SCAN-D4": -0.05, "B2GP-PLYP-D3(BJ)": -0.21, "CCSD(T)": -0.31}, {"member": "e⁻ + InMe(SH) → InMe + SH⁻ (X = SH, sulfanyl)", "ωB97M-V": -0.44, "PBE0-D3(BJ)": -0.28, "r²SCAN-D4": -0.22, "B2GP-PLYP-D3(BJ)": -0.39, "CCSD(T)": -0.49}, {"member": "e⁻ + InMe(SMe) → InMe + SMe⁻ (X = SMe, methanethiolato)", "ωB97M-V": -0.25, "PBE0-D3(BJ)": -0.07, "r²SCAN-D4": -0.01, "B2GP-PLYP-D3(BJ)": -0.18, "CCSD(T)": -0.29}, {"member": "e⁻ + InMe(O2CH) → InMe + O2CH⁻ (X = O2CH, formato)", "ωB97M-V": -0.46, "PBE0-D3(BJ)": -0.44, "r²SCAN-D4": -0.26, "B2GP-PLYP-D3(BJ)": -0.51, "CCSD(T)": -0.49}, {"member": "e⁻ + InMe(OAc) → InMe + OAc⁻ (X = OAc, acetato)", "ωB97M-V": -0.27, "PBE0-D3(BJ)": -0.24, "r²SCAN-D4": -0.06, "B2GP-PLYP-D3(BJ)": -0.32, "CCSD(T)": -0.32}, {"member": "e⁻ + InMe(acac) → InMe + acac⁻ (X = acac, acetylacetonato)", "ωB97M-V": -0.34, "PBE0-D3(BJ)": -0.31, "r²SCAN-D4": -0.15, "B2GP-PLYP-D3(BJ)": -0.33}, {"member": "e⁻ + InMe(hfac) → InMe + hfac⁻ (X = hfac, hexafluoroacetylacetonato)", "ωB97M-V": -1.3, "PBE0-D3(BJ)": -1.26, "r²SCAN-D4": -1.11, "B2GP-PLYP-D3(BJ)": -1.29}, {"member": "e⁻ + InMe(Me-amd) → InMe + Me-amd⁻ (X = Me-amd, N,N'-dimethylacetamidinato)", "ωB97M-V": 0.25, "PBE0-D3(BJ)": 0.34, "r²SCAN-D4": 0.4, "B2GP-PLYP-D3(BJ)": 0.28, "CCSD(T)": 0.23}, {"member": "e⁻ + InMe(dmae) → InMe + dmae⁻ (X = dmae, 2-dimethylaminoethoxo)", "ωB97M-V": 0.65, "PBE0-D3(BJ)": 0.66, "r²SCAN-D4": 0.75, "B2GP-PLYP-D3(BJ)": 0.68}, {"member": "e⁻ + InMe(dmp) → InMe + dmp⁻ (X = dmp, 3-dimethylaminopropyl)", "ωB97M-V": 1.51, "PBE0-D3(BJ)": 1.61, "r²SCAN-D4": 1.62, "B2GP-PLYP-D3(BJ)": 1.57}], "agreement": {"margin": 0.05, "all methods": {"on_each_member's_sign": {"agree": 43, "disagree": 0, "too_close_to_tell": 3}, "on_each_pair's_order": {"agree": 943, "disagree": 13, "too_close_to_tell": 79}}, "PBE0-D3(BJ) against ωB97M-V": {"on_each_member's_sign": {"agree": 45, "disagree": 0, "too_close_to_tell": 1}, "on_each_pair's_order": {"agree": 972, "disagree": 2, "too_close_to_tell": 61}, "mean_difference": 0.104, "mean_absolute_difference_as_percent_of_the_mean_size": 16.9, "mean_absolute_difference_in_changes_between_members_as_percent_of_their_mean_size": 6.6}, "r²SCAN-D4 against ωB97M-V": {"on_each_member's_sign": {"agree": 43, "disagree": 0, "too_close_to_tell": 3}, "on_each_pair's_order": {"agree": 975, "disagree": 1, "too_close_to_tell": 59}, "mean_difference": 0.168, "mean_absolute_difference_as_percent_of_the_mean_size": 27.4, "mean_absolute_difference_in_changes_between_members_as_percent_of_their_mean_size": 7.8}, "B2GP-PLYP-D3(BJ) against ωB97M-V": {"on_each_member's_sign": {"agree": 45, "disagree": 0, "too_close_to_tell": 1}, "on_each_pair's_order": {"agree": 971, "disagree": 3, "too_close_to_tell": 61}, "mean_difference": 0.0315, "mean_absolute_difference_as_percent_of_the_mean_size": 7.0, "mean_absolute_difference_in_changes_between_members_as_percent_of_their_mean_size": 6.1}, "CCSD(T) against ωB97M-V": {"on_each_member's_sign": {"agree": 38, "disagree": 0, "too_close_to_tell": 1}, "on_each_pair's_order": {"agree": 696, "disagree": 0, "too_close_to_tell": 45}, "mean_difference": -0.0438, "mean_absolute_difference_as_percent_of_the_mean_size": 7.5, "mean_absolute_difference_in_changes_between_members_as_percent_of_their_mean_size": 4.7}}}, {"quantity": "the threshold at 0 K of dissociative ionisation, in eV", "methods_and_checks": ["A threshold is the least energy that an electron has to bring for the parts at rest, with no barrier or resonance calculated, and a negative one means that the step gives out energy. Single points in PySCF, in a triple-zeta basis with diffuse functions (quadruple zeta for CCSD(T)), on ωB97X-D3(BJ) structures, with a shared spin–orbit shift and, unless the value is vertical, zero-point energy. A member may never have been made. Each ion has the lowest form that any start reached. Other isomers weren't searched for, and may lie lower. The check that follows covers only the members that are marked as within it. On 16 measured thresholds of dissociative ionisation (of halomethanes, three hydrides and three carbonyls), ωB97M-V is off by a mean of 0.25 eV (2.1%), which passes the limit of 3% that was set beforehand, as do its trends."], "members": [{"member": "e⁻ + InCpMe → InMe⁺ + Cp + 2 e⁻ (X = Cp)", "ωB97M-V": 8.56, "PBE0-D3(BJ)": 8.5, "r²SCAN-D4": 8.54, "B2GP-PLYP-D3(BJ)": 8.57, "CCSD(T)": 8.61}, {"member": "e⁻ + In(MeCp)Me → InMe⁺ + MeCp + 2 e⁻ (X = MeCp, methylcyclopentadienyl)", "ωB97M-V": 8.48, "PBE0-D3(BJ)": 8.41, "r²SCAN-D4": 8.44, "B2GP-PLYP-D3(BJ)": 8.51, "CCSD(T)": 8.55}, {"member": "e⁻ + In(EtCp)Me → InMe⁺ + EtCp + 2 e⁻ (X = EtCp, ethylcyclopentadienyl)", "ωB97M-V": 8.49, "PBE0-D3(BJ)": 8.43, "r²SCAN-D4": 8.45, "B2GP-PLYP-D3(BJ)": 8.54}, {"member": "e⁻ + In(C5Me5)Me → InMe⁺ + C5Me5 + 2 e⁻ (X = C5Me5, pentamethylcyclopentadienyl)", "ωB97M-V": 8.34, "PBE0-D3(BJ)": 8.24, "r²SCAN-D4": 8.26, "B2GP-PLYP-D3(BJ)": 8.44}, {"member": "e⁻ + In(allyl)Me → InMe⁺ + allyl + 2 e⁻ (X = allyl, allyl)", "ωB97M-V": 7.92, "PBE0-D3(BJ)": 7.83, "r²SCAN-D4": 7.77, "B2GP-PLYP-D3(BJ)": 7.84, "CCSD(T)": 7.93}, {"member": "e⁻ + InHMe → InMe⁺ + H + 2 e⁻ (X = H)", "ωB97M-V": 8.82, "PBE0-D3(BJ)": 8.67, "r²SCAN-D4": 8.77, "B2GP-PLYP-D3(BJ)": 8.57, "CCSD(T)": 8.74}, {"member": "e⁻ + InMe2 → InMe⁺ + CH3 + 2 e⁻ (X = Me)", "ωB97M-V": 8.52, "PBE0-D3(BJ)": 8.41, "r²SCAN-D4": 8.32, "B2GP-PLYP-D3(BJ)": 8.32, "CCSD(T)": 8.45}, {"member": "e⁻ + InMeEt → InMe⁺ + C2H5 + 2 e⁻ (X = Et)", "ωB97M-V": 8.3, "PBE0-D3(BJ)": 8.17, "r²SCAN-D4": 8.1, "B2GP-PLYP-D3(BJ)": 8.14, "CCSD(T)": 8.26}, {"member": "e⁻ + InMe(nPr) → InMe⁺ + nPr + 2 e⁻ (X = nPr, propyl)", "ωB97M-V": 8.34, "PBE0-D3(BJ)": 8.21, "r²SCAN-D4": 8.14, "B2GP-PLYP-D3(BJ)": 8.18, "CCSD(T)": 8.32}, {"member": "e⁻ + InMe(iPr) → InMe⁺ + iPr + 2 e⁻ (X = iPr, isopropyl)", "ωB97M-V": 8.11, "PBE0-D3(BJ)": 7.98, "r²SCAN-D4": 7.92, "B2GP-PLYP-D3(BJ)": 7.99, "CCSD(T)": 8.13}, {"member": "e⁻ + InMe(nBu) → InMe⁺ + nBu + 2 e⁻ (X = nBu, butyl)", "ωB97M-V": 8.34, "PBE0-D3(BJ)": 8.21, "r²SCAN-D4": 8.15, "B2GP-PLYP-D3(BJ)": 8.19, "CCSD(T)": 8.32}, {"member": "e⁻ + InMe(iBu) → InMe⁺ + iBu + 2 e⁻ (X = iBu, isobutyl)", "ωB97M-V": 8.39, "PBE0-D3(BJ)": 8.26, "r²SCAN-D4": 8.18, "B2GP-PLYP-D3(BJ)": 8.24, "CCSD(T)": 8.37}, {"member": "e⁻ + InMe(tBu) → InMe⁺ + tBu + 2 e⁻ (X = tBu, tert-butyl)", "ωB97M-V": 8.05, "PBE0-D3(BJ)": 7.9, "r²SCAN-D4": 7.85, "B2GP-PLYP-D3(BJ)": 7.97, "CCSD(T)": 8.11}, {"member": "e⁻ + InMe(CF3) → InMe⁺ + CF3 + 2 e⁻ (X = CF3, trifluoromethyl)", "ωB97M-V": 8.67, "PBE0-D3(BJ)": 8.43, "r²SCAN-D4": 8.44, "B2GP-PLYP-D3(BJ)": 8.42, "CCSD(T)": 8.56}, {"member": "e⁻ + InMe(vinyl) → InMe⁺ + C2H3 + 2 e⁻ (X = vinyl, vinyl)", "ωB97M-V": 8.86, "PBE0-D3(BJ)": 8.73, "r²SCAN-D4": 8.66, "B2GP-PLYP-D3(BJ)": 8.74, "CCSD(T)": 8.81}, {"member": "e⁻ + InMePh → InMe⁺ + Ph + 2 e⁻ (X = Ph)", "ωB97M-V": 8.96, "PBE0-D3(BJ)": 8.82, "r²SCAN-D4": 8.74, "B2GP-PLYP-D3(BJ)": 8.9, "CCSD(T)": 8.96}, {"member": "e⁻ + InMe(SiH3) → InMe⁺ + SiH3 + 2 e⁻ (X = SiH3, silyl)", "ωB97M-V": 8.54, "PBE0-D3(BJ)": 8.44, "r²SCAN-D4": 8.39, "B2GP-PLYP-D3(BJ)": 8.38, "CCSD(T)": 8.44}, {"member": "e⁻ + InMe(SiMe3) → InMe⁺ + SiMe3 + 2 e⁻ (X = SiMe3, trimethylsilyl)", "ωB97M-V": 8.54, "PBE0-D3(BJ)": 8.4, "r²SCAN-D4": 8.35, "B2GP-PLYP-D3(BJ)": 8.4, "CCSD(T)": 8.46}, {"member": "e⁻ + InMeF → InMe⁺ + F + 2 e⁻ (X = F)", "ωB97M-V": 11.05, "PBE0-D3(BJ)": 10.91, "r²SCAN-D4": 11.13, "B2GP-PLYP-D3(BJ)": 10.92, "CCSD(T)": 11.03}, {"member": "e⁻ + InMeCl → InMe⁺ + Cl + 2 e⁻ (X = Cl)", "ωB97M-V": 10.18, "PBE0-D3(BJ)": 10.13, "r²SCAN-D4": 10.24, "B2GP-PLYP-D3(BJ)": 10.03, "CCSD(T)": 10.1}, {"member": "e⁻ + InMeBr → InMe⁺ + Br + 2 e⁻ (X = Br)", "ωB97M-V": 9.6, "PBE0-D3(BJ)": 9.65, "r²SCAN-D4": 9.77, "B2GP-PLYP-D3(BJ)": 9.57, "CCSD(T)": 9.59}, {"member": "e⁻ + InMeI → InMe⁺ + I + 2 e⁻ (X = I)", "ωB97M-V": 8.99, "PBE0-D3(BJ)": 9.08, "r²SCAN-D4": 9.14, "B2GP-PLYP-D3(BJ)": 9.01, "CCSD(T)": 8.97}, {"member": "e⁻ + InMe(NCO) → InMe⁺ + NCO + 2 e⁻ (X = NCO, isocyanato)", "ωB97M-V": 9.98, "PBE0-D3(BJ)": 9.94, "r²SCAN-D4": 9.97, "B2GP-PLYP-D3(BJ)": 10.02, "CCSD(T)": 10.0}, {"member": "e⁻ + InMe(NH2) → InMe⁺ + NH2 + 2 e⁻ (X = NH2, amido)", "ωB97M-V": 9.05, "PBE0-D3(BJ)": 8.91, "r²SCAN-D4": 8.93, "B2GP-PLYP-D3(BJ)": 8.9, "CCSD(T)": 9.01}, {"member": "e⁻ + InMe(NHMe) → InMe⁺ + NHMe + 2 e⁻ (X = NHMe, methylamido)", "ωB97M-V": 8.71, "PBE0-D3(BJ)": 8.57, "r²SCAN-D4": 8.58, "B2GP-PLYP-D3(BJ)": 8.62, "CCSD(T)": 8.73}, {"member": "e⁻ + InMe(NHtBu) → InMe⁺ + NHtBu + 2 e⁻ (X = NHtBu, tert-butylamido)", "ωB97M-V": 8.78, "PBE0-D3(BJ)": 8.64, "r²SCAN-D4": 8.64, "B2GP-PLYP-D3(BJ)": 8.71, "CCSD(T)": 8.82}, {"member": "e⁻ + InMe(NMe2) → InMe⁺ + NMe2 + 2 e⁻ (X = NMe2, dimethylamido)", "ωB97M-V": 8.43, "PBE0-D3(BJ)": 8.31, "r²SCAN-D4": 8.31, "B2GP-PLYP-D3(BJ)": 8.39, "CCSD(T)": 8.5}, {"member": "e⁻ + InMe(NEtMe) → InMe⁺ + NEtMe + 2 e⁻ (X = NEtMe, ethylmethylamido)", "ωB97M-V": 8.43, "PBE0-D3(BJ)": 8.31, "r²SCAN-D4": 8.32, "B2GP-PLYP-D3(BJ)": 8.39, "CCSD(T)": 8.51}, {"member": "e⁻ + InMe(NEt2) → InMe⁺ + NEt2 + 2 e⁻ (X = NEt2, diethylamido)", "ωB97M-V": 8.42, "PBE0-D3(BJ)": 8.3, "r²SCAN-D4": 8.3, "B2GP-PLYP-D3(BJ)": 8.4, "CCSD(T)": 8.51}, {"member": "e⁻ + InMe(NiPr2) → InMe⁺ + NiPr2 + 2 e⁻ (X = NiPr2, diisopropylamido)", "ωB97M-V": 8.44, "PBE0-D3(BJ)": 8.29, "r²SCAN-D4": 8.29, "B2GP-PLYP-D3(BJ)": 8.4}, {"member": "e⁻ + InMe(OH) → InMe⁺ + OH + 2 e⁻ (X = OH, hydroxo)", "ωB97M-V": 9.84, "PBE0-D3(BJ)": 9.71, "r²SCAN-D4": 9.84, "B2GP-PLYP-D3(BJ)": 9.74, "CCSD(T)": 9.85}, {"member": "e⁻ + InMe(OMe) → InMe⁺ + OCH3 + 2 e⁻ (X = OMe, methoxo)", "ωB97M-V": 9.2, "PBE0-D3(BJ)": 9.05, "r²SCAN-D4": 9.15, "B2GP-PLYP-D3(BJ)": 9.17, "CCSD(T)": 9.28}, {"member": "e⁻ + InMe(OEt) → InMe⁺ + OEt + 2 e⁻ (X = OEt, ethoxo)", "note": "OEt keeps 1 imaginary mode, of up to 64i cm⁻¹, which pushing the atoms that way didn't remove.", "ωB97M-V": 9.18, "PBE0-D3(BJ)": 9.03, "r²SCAN-D4": 9.13, "B2GP-PLYP-D3(BJ)": 9.16, "CCSD(T)": 9.28}, {"member": "e⁻ + InMe(OiPr) → InMe⁺ + OiPr + 2 e⁻ (X = OiPr, isopropoxo)", "ωB97M-V": 9.3, "PBE0-D3(BJ)": 9.16, "r²SCAN-D4": 9.25, "B2GP-PLYP-D3(BJ)": 9.28, "CCSD(T)": 9.39}, {"member": "e⁻ + InMe(OtBu) → InMe⁺ + OtBu + 2 e⁻ (X = OtBu, tert-butoxo)", "ωB97M-V": 9.33, "PBE0-D3(BJ)": 9.19, "r²SCAN-D4": 9.28, "B2GP-PLYP-D3(BJ)": 9.33, "CCSD(T)": 9.43}, {"member": "e⁻ + InMe(OSiH3) → InMe⁺ + SiH3O + 2 e⁻ (X = OSiH3, siloxo)", "ωB97M-V": 10.12, "PBE0-D3(BJ)": 9.98, "r²SCAN-D4": 10.06, "B2GP-PLYP-D3(BJ)": 10.14, "CCSD(T)": 10.21}, {"member": "e⁻ + InMe(OSiMe3) → InMe⁺ + OSiMe3 + 2 e⁻ (X = OSiMe3, trimethylsiloxo)", "ωB97M-V": 10.05, "PBE0-D3(BJ)": 9.89, "r²SCAN-D4": 9.97, "B2GP-PLYP-D3(BJ)": 10.07, "CCSD(T)": 10.16}, {"member": "e⁻ + InMe(SH) → InMe⁺ + SH + 2 e⁻ (X = SH, sulfanyl)", "ωB97M-V": 9.23, "PBE0-D3(BJ)": 9.2, "r²SCAN-D4": 9.24, "B2GP-PLYP-D3(BJ)": 9.11, "CCSD(T)": 9.18}, {"member": "e⁻ + InMe(SMe) → InMe⁺ + SMe + 2 e⁻ (X = SMe, methanethiolato)", "ωB97M-V": 8.95, "PBE0-D3(BJ)": 8.91, "r²SCAN-D4": 8.95, "B2GP-PLYP-D3(BJ)": 8.87, "CCSD(T)": 8.94}, {"member": "e⁻ + InMe(O2CH) → InMe⁺ + O2CH + 2 e⁻ (X = O2CH, formato)", "ωB97M-V": 10.44, "PBE0-D3(BJ)": 10.19, "r²SCAN-D4": 10.2, "B2GP-PLYP-D3(BJ)": 10.42, "CCSD(T)": 10.5}, {"member": "e⁻ + InMe(OAc) → InMe⁺ + OAc + 2 e⁻ (X = OAc, acetato)", "ωB97M-V": 10.36, "PBE0-D3(BJ)": 10.06, "r²SCAN-D4": 10.06, "B2GP-PLYP-D3(BJ)": 10.17, "CCSD(T)": 10.35}, {"member": "e⁻ + InMe(acac) → InMe⁺ + acac + 2 e⁻ (X = acac, acetylacetonato)", "ωB97M-V": 9.78, "PBE0-D3(BJ)": 9.67, "r²SCAN-D4": 9.81, "B2GP-PLYP-D3(BJ)": 9.8}, {"member": "e⁻ + InMe(hfac) → InMe⁺ + hfac + 2 e⁻ (X = hfac, hexafluoroacetylacetonato)", "ωB97M-V": 10.11, "PBE0-D3(BJ)": 10.02, "r²SCAN-D4": 10.16, "B2GP-PLYP-D3(BJ)": 10.2}, {"member": "e⁻ + InMe(Me-amd) → InMe⁺ + Me-amd + 2 e⁻ (X = Me-amd, N,N'-dimethylacetamidinato)", "ωB97M-V": 9.34, "PBE0-D3(BJ)": 9.2, "r²SCAN-D4": 9.23, "B2GP-PLYP-D3(BJ)": 9.37, "CCSD(T)": 9.4}, {"member": "e⁻ + InMe(dmae) → InMe⁺ + dmae + 2 e⁻ (X = dmae, 2-dimethylaminoethoxo)", "ωB97M-V": 9.79, "PBE0-D3(BJ)": 9.51, "r²SCAN-D4": 9.51, "B2GP-PLYP-D3(BJ)": 9.83}, {"member": "e⁻ + InMe(dmp) → InMe⁺ + dmp + 2 e⁻ (X = dmp, 3-dimethylaminopropyl)", "ωB97M-V": 8.95, "PBE0-D3(BJ)": 8.78, "r²SCAN-D4": 8.75, "B2GP-PLYP-D3(BJ)": 8.84}], "agreement": {"margin": 0.05, "all methods": {"on_each_member's_sign": {"agree": 46, "disagree": 0}, "on_each_pair's_order": {"agree": 917, "disagree": 27, "too_close_to_tell": 91}}, "PBE0-D3(BJ) against ωB97M-V": {"on_each_member's_sign": {"agree": 46, "disagree": 0}, "on_each_pair's_order": {"agree": 959, "disagree": 4, "too_close_to_tell": 72}, "mean_difference": -0.122, "mean_absolute_difference_as_percent_of_the_mean_size": 1.4, "mean_absolute_difference_in_changes_between_members_as_percent_of_their_mean_size": 8.4}, "r²SCAN-D4 against ωB97M-V": {"on_each_member's_sign": {"agree": 46, "disagree": 0}, "on_each_pair's_order": {"agree": 947, "disagree": 6, "too_close_to_tell": 82}, "mean_difference": -0.0996, "mean_absolute_difference_as_percent_of_the_mean_size": 1.4, "mean_absolute_difference_in_changes_between_members_as_percent_of_their_mean_size": 14.9}, "B2GP-PLYP-D3(BJ) against ωB97M-V": {"on_each_member's_sign": {"agree": 46, "disagree": 0}, "on_each_pair's_order": {"agree": 934, "disagree": 15, "too_close_to_tell": 86}, "mean_difference": -0.0665, "mean_absolute_difference_as_percent_of_the_mean_size": 1.0, "mean_absolute_difference_in_changes_between_members_as_percent_of_their_mean_size": 12.0}, "CCSD(T) against ωB97M-V": {"on_each_member's_sign": {"agree": 39, "disagree": 0}, "on_each_pair's_order": {"agree": 685, "disagree": 9, "too_close_to_tell": 47}, "mean_difference": 0.0103, "mean_absolute_difference_as_percent_of_the_mean_size": 0.6, "mean_absolute_difference_in_changes_between_members_as_percent_of_their_mean_size": 8.7}}}, {"quantity": "the threshold at 0 K of dissociative attachment, with the electron on what remains, in eV", "methods_and_checks": ["A threshold is the least energy that an electron has to bring for the parts at rest, with no barrier or resonance calculated, and a negative one means that the step gives out energy. Single points in PySCF, in a triple-zeta basis with diffuse functions (quadruple zeta for CCSD(T)), on ωB97X-D3(BJ) structures, with a shared spin–orbit shift and, unless the value is vertical, zero-point energy. A member may never have been made. Each ion has the lowest form that any start reached. Other isomers weren't searched for, and may lie lower. Thresholds of attachment aren't checked against measurements."], "members": [{"member": "e⁻ + InCpMe → InMe⁻ + Cp (X = Cp)", "ωB97M-V": 1.05, "PBE0-D3(BJ)": 0.99, "r²SCAN-D4": 0.98, "B2GP-PLYP-D3(BJ)": 1.14, "CCSD(T)": 1.04}, {"member": "e⁻ + In(MeCp)Me → InMe⁻ + MeCp (X = MeCp, methylcyclopentadienyl)", "ωB97M-V": 0.97, "PBE0-D3(BJ)": 0.9, "r²SCAN-D4": 0.88, "B2GP-PLYP-D3(BJ)": 1.08, "CCSD(T)": 0.98}, {"member": "e⁻ + In(EtCp)Me → InMe⁻ + EtCp (X = EtCp, ethylcyclopentadienyl)", "ωB97M-V": 0.98, "PBE0-D3(BJ)": 0.92, "r²SCAN-D4": 0.9, "B2GP-PLYP-D3(BJ)": 1.12}, {"member": "e⁻ + In(C5Me5)Me → InMe⁻ + C5Me5 (X = C5Me5, pentamethylcyclopentadienyl)", "ωB97M-V": 0.83, "PBE0-D3(BJ)": 0.73, "r²SCAN-D4": 0.7, "B2GP-PLYP-D3(BJ)": 1.01}, {"member": "e⁻ + In(allyl)Me → InMe⁻ + allyl (X = allyl, allyl)", "ωB97M-V": 0.42, "PBE0-D3(BJ)": 0.32, "r²SCAN-D4": 0.21, "B2GP-PLYP-D3(BJ)": 0.41, "CCSD(T)": 0.35}, {"member": "e⁻ + InHMe → InMe⁻ + H (X = H)", "ωB97M-V": 1.31, "PBE0-D3(BJ)": 1.15, "r²SCAN-D4": 1.21, "B2GP-PLYP-D3(BJ)": 1.14, "CCSD(T)": 1.16}, {"member": "e⁻ + InMe2 → InMe⁻ + CH3 (X = Me)", "ωB97M-V": 1.01, "PBE0-D3(BJ)": 0.9, "r²SCAN-D4": 0.77, "B2GP-PLYP-D3(BJ)": 0.89, "CCSD(T)": 0.87}, {"member": "e⁻ + InMeEt → InMe⁻ + C2H5 (X = Et)", "ωB97M-V": 0.79, "PBE0-D3(BJ)": 0.66, "r²SCAN-D4": 0.54, "B2GP-PLYP-D3(BJ)": 0.71, "CCSD(T)": 0.69}, {"member": "e⁻ + InMe(nPr) → InMe⁻ + nPr (X = nPr, propyl)", "ωB97M-V": 0.83, "PBE0-D3(BJ)": 0.7, "r²SCAN-D4": 0.59, "B2GP-PLYP-D3(BJ)": 0.75, "CCSD(T)": 0.74}, {"member": "e⁻ + InMe(iPr) → InMe⁻ + iPr (X = iPr, isopropyl)", "ωB97M-V": 0.6, "PBE0-D3(BJ)": 0.47, "r²SCAN-D4": 0.37, "B2GP-PLYP-D3(BJ)": 0.57, "CCSD(T)": 0.56}, {"member": "e⁻ + InMe(nBu) → InMe⁻ + nBu (X = nBu, butyl)", "ωB97M-V": 0.83, "PBE0-D3(BJ)": 0.7, "r²SCAN-D4": 0.59, "B2GP-PLYP-D3(BJ)": 0.76, "CCSD(T)": 0.74}, {"member": "e⁻ + InMe(iBu) → InMe⁻ + iBu (X = iBu, isobutyl)", "ωB97M-V": 0.88, "PBE0-D3(BJ)": 0.74, "r²SCAN-D4": 0.62, "B2GP-PLYP-D3(BJ)": 0.81, "CCSD(T)": 0.79}, {"member": "e⁻ + InMe(tBu) → InMe⁻ + tBu (X = tBu, tert-butyl)", "ωB97M-V": 0.54, "PBE0-D3(BJ)": 0.39, "r²SCAN-D4": 0.3, "B2GP-PLYP-D3(BJ)": 0.54, "CCSD(T)": 0.53}, {"member": "e⁻ + InMe(CF3) → InMe⁻ + CF3 (X = CF3, trifluoromethyl)", "ωB97M-V": 1.16, "PBE0-D3(BJ)": 0.92, "r²SCAN-D4": 0.89, "B2GP-PLYP-D3(BJ)": 0.99, "CCSD(T)": 0.99}, {"member": "e⁻ + InMe(vinyl) → InMe⁻ + C2H3 (X = vinyl, vinyl)", "ωB97M-V": 1.35, "PBE0-D3(BJ)": 1.22, "r²SCAN-D4": 1.1, "B2GP-PLYP-D3(BJ)": 1.31, "CCSD(T)": 1.24}, {"member": "e⁻ + InMePh → InMe⁻ + Ph (X = Ph)", "ωB97M-V": 1.45, "PBE0-D3(BJ)": 1.31, "r²SCAN-D4": 1.18, "B2GP-PLYP-D3(BJ)": 1.47, "CCSD(T)": 1.39}, {"member": "e⁻ + InMe(SiH3) → InMe⁻ + SiH3 (X = SiH3, silyl)", "ωB97M-V": 1.03, "PBE0-D3(BJ)": 0.93, "r²SCAN-D4": 0.83, "B2GP-PLYP-D3(BJ)": 0.96, "CCSD(T)": 0.86}, {"member": "e⁻ + InMe(SiMe3) → InMe⁻ + SiMe3 (X = SiMe3, trimethylsilyl)", "ωB97M-V": 1.03, "PBE0-D3(BJ)": 0.89, "r²SCAN-D4": 0.79, "B2GP-PLYP-D3(BJ)": 0.97, "CCSD(T)": 0.89}, {"member": "e⁻ + InMeF → InMe⁻ + F (X = F)", "ωB97M-V": 3.54, "PBE0-D3(BJ)": 3.4, "r²SCAN-D4": 3.57, "B2GP-PLYP-D3(BJ)": 3.49, "CCSD(T)": 3.46}, {"member": "e⁻ + InMeCl → InMe⁻ + Cl (X = Cl)", "ωB97M-V": 2.67, "PBE0-D3(BJ)": 2.62, "r²SCAN-D4": 2.69, "B2GP-PLYP-D3(BJ)": 2.6, "CCSD(T)": 2.52}, {"member": "e⁻ + InMeBr → InMe⁻ + Br (X = Br)", "ωB97M-V": 2.09, "PBE0-D3(BJ)": 2.14, "r²SCAN-D4": 2.21, "B2GP-PLYP-D3(BJ)": 2.14, "CCSD(T)": 2.02}, {"member": "e⁻ + InMeI → InMe⁻ + I (X = I)", "ωB97M-V": 1.48, "PBE0-D3(BJ)": 1.57, "r²SCAN-D4": 1.59, "B2GP-PLYP-D3(BJ)": 1.59, "CCSD(T)": 1.4}, {"member": "e⁻ + InMe(NCO) → InMe⁻ + NCO (X = NCO, isocyanato)", "ωB97M-V": 2.47, "PBE0-D3(BJ)": 2.43, "r²SCAN-D4": 2.41, "B2GP-PLYP-D3(BJ)": 2.59, "CCSD(T)": 2.42}, {"member": "e⁻ + InMe(NH2) → InMe⁻ + NH2 (X = NH2, amido)", "ωB97M-V": 1.54, "PBE0-D3(BJ)": 1.4, "r²SCAN-D4": 1.37, "B2GP-PLYP-D3(BJ)": 1.47, "CCSD(T)": 1.44}, {"member": "e⁻ + InMe(NHMe) → InMe⁻ + NHMe (X = NHMe, methylamido)", "ωB97M-V": 1.2, "PBE0-D3(BJ)": 1.06, "r²SCAN-D4": 1.02, "B2GP-PLYP-D3(BJ)": 1.19, "CCSD(T)": 1.16}, {"member": "e⁻ + InMe(NHtBu) → InMe⁻ + NHtBu (X = NHtBu, tert-butylamido)", "ωB97M-V": 1.27, "PBE0-D3(BJ)": 1.13, "r²SCAN-D4": 1.08, "B2GP-PLYP-D3(BJ)": 1.28, "CCSD(T)": 1.25}, {"member": "e⁻ + InMe(NMe2) → InMe⁻ + NMe2 (X = NMe2, dimethylamido)", "ωB97M-V": 0.92, "PBE0-D3(BJ)": 0.8, "r²SCAN-D4": 0.76, "B2GP-PLYP-D3(BJ)": 0.96, "CCSD(T)": 0.93}, {"member": "e⁻ + InMe(NEtMe) → InMe⁻ + NEtMe (X = NEtMe, ethylmethylamido)", "ωB97M-V": 0.92, "PBE0-D3(BJ)": 0.8, "r²SCAN-D4": 0.77, "B2GP-PLYP-D3(BJ)": 0.96, "CCSD(T)": 0.94}, {"member": "e⁻ + InMe(NEt2) → InMe⁻ + NEt2 (X = NEt2, diethylamido)", "ωB97M-V": 0.91, "PBE0-D3(BJ)": 0.79, "r²SCAN-D4": 0.75, "B2GP-PLYP-D3(BJ)": 0.97, "CCSD(T)": 0.94}, {"member": "e⁻ + InMe(NiPr2) → InMe⁻ + NiPr2 (X = NiPr2, diisopropylamido)", "ωB97M-V": 0.93, "PBE0-D3(BJ)": 0.78, "r²SCAN-D4": 0.73, "B2GP-PLYP-D3(BJ)": 0.97}, {"member": "e⁻ + InMe(OH) → InMe⁻ + OH (X = OH, hydroxo)", "ωB97M-V": 2.34, "PBE0-D3(BJ)": 2.2, "r²SCAN-D4": 2.29, "B2GP-PLYP-D3(BJ)": 2.31, "CCSD(T)": 2.28}, {"member": "e⁻ + InMe(OMe) → InMe⁻ + OCH3 (X = OMe, methoxo)", "ωB97M-V": 1.69, "PBE0-D3(BJ)": 1.54, "r²SCAN-D4": 1.6, "B2GP-PLYP-D3(BJ)": 1.74, "CCSD(T)": 1.71}, {"member": "e⁻ + InMe(OEt) → InMe⁻ + OEt (X = OEt, ethoxo)", "note": "OEt keeps 1 imaginary mode, of up to 64i cm⁻¹, which pushing the atoms that way didn't remove.", "ωB97M-V": 1.67, "PBE0-D3(BJ)": 1.52, "r²SCAN-D4": 1.58, "B2GP-PLYP-D3(BJ)": 1.73, "CCSD(T)": 1.71}, {"member": "e⁻ + InMe(OiPr) → InMe⁻ + OiPr (X = OiPr, isopropoxo)", "ωB97M-V": 1.79, "PBE0-D3(BJ)": 1.65, "r²SCAN-D4": 1.7, "B2GP-PLYP-D3(BJ)": 1.85, "CCSD(T)": 1.82}, {"member": "e⁻ + InMe(OtBu) → InMe⁻ + OtBu (X = OtBu, tert-butoxo)", "ωB97M-V": 1.83, "PBE0-D3(BJ)": 1.67, "r²SCAN-D4": 1.72, "B2GP-PLYP-D3(BJ)": 1.9, "CCSD(T)": 1.86}, {"member": "e⁻ + InMe(OSiH3) → InMe⁻ + SiH3O (X = OSiH3, siloxo)", "ωB97M-V": 2.61, "PBE0-D3(BJ)": 2.47, "r²SCAN-D4": 2.51, "B2GP-PLYP-D3(BJ)": 2.71, "CCSD(T)": 2.64}, {"member": "e⁻ + InMe(OSiMe3) → InMe⁻ + OSiMe3 (X = OSiMe3, trimethylsiloxo)", "ωB97M-V": 2.54, "PBE0-D3(BJ)": 2.38, "r²SCAN-D4": 2.42, "B2GP-PLYP-D3(BJ)": 2.64, "CCSD(T)": 2.59}, {"member": "e⁻ + InMe(SH) → InMe⁻ + SH (X = SH, sulfanyl)", "ωB97M-V": 1.73, "PBE0-D3(BJ)": 1.69, "r²SCAN-D4": 1.69, "B2GP-PLYP-D3(BJ)": 1.68, "CCSD(T)": 1.6}, {"member": "e⁻ + InMe(SMe) → InMe⁻ + SMe (X = SMe, methanethiolato)", "ωB97M-V": 1.44, "PBE0-D3(BJ)": 1.4, "r²SCAN-D4": 1.39, "B2GP-PLYP-D3(BJ)": 1.44, "CCSD(T)": 1.36}, {"member": "e⁻ + InMe(O2CH) → InMe⁻ + O2CH (X = O2CH, formato)", "ωB97M-V": 2.93, "PBE0-D3(BJ)": 2.68, "r²SCAN-D4": 2.64, "B2GP-PLYP-D3(BJ)": 2.99, "CCSD(T)": 2.93}, {"member": "e⁻ + InMe(OAc) → InMe⁻ + OAc (X = OAc, acetato)", "ωB97M-V": 2.85, "PBE0-D3(BJ)": 2.55, "r²SCAN-D4": 2.5, "B2GP-PLYP-D3(BJ)": 2.74, "CCSD(T)": 2.78}, {"member": "e⁻ + InMe(acac) → InMe⁻ + acac (X = acac, acetylacetonato)", "ωB97M-V": 2.27, "PBE0-D3(BJ)": 2.16, "r²SCAN-D4": 2.25, "B2GP-PLYP-D3(BJ)": 2.37}, {"member": "e⁻ + InMe(hfac) → InMe⁻ + hfac (X = hfac, hexafluoroacetylacetonato)", "ωB97M-V": 2.6, "PBE0-D3(BJ)": 2.51, "r²SCAN-D4": 2.61, "B2GP-PLYP-D3(BJ)": 2.77}, {"member": "e⁻ + InMe(Me-amd) → InMe⁻ + Me-amd (X = Me-amd, N,N'-dimethylacetamidinato)", "ωB97M-V": 1.83, "PBE0-D3(BJ)": 1.69, "r²SCAN-D4": 1.67, "B2GP-PLYP-D3(BJ)": 1.94, "CCSD(T)": 1.83}, {"member": "e⁻ + InMe(dmae) → InMe⁻ + dmae (X = dmae, 2-dimethylaminoethoxo)", "ωB97M-V": 2.28, "PBE0-D3(BJ)": 2.0, "r²SCAN-D4": 1.95, "B2GP-PLYP-D3(BJ)": 2.4}, {"member": "e⁻ + InMe(dmp) → InMe⁻ + dmp (X = dmp, 3-dimethylaminopropyl)", "ωB97M-V": 1.44, "PBE0-D3(BJ)": 1.27, "r²SCAN-D4": 1.19, "B2GP-PLYP-D3(BJ)": 1.41}], "agreement": {"margin": 0.05, "all methods": {"on_each_member's_sign": {"agree": 46, "disagree": 0}, "on_each_pair's_order": {"agree": 917, "disagree": 26, "too_close_to_tell": 92}}, "PBE0-D3(BJ) against ωB97M-V": {"on_each_member's_sign": {"agree": 46, "disagree": 0}, "on_each_pair's_order": {"agree": 961, "disagree": 4, "too_close_to_tell": 70}, "mean_difference": -0.124, "mean_absolute_difference_as_percent_of_the_mean_size": 8.4, "mean_absolute_difference_in_changes_between_members_as_percent_of_their_mean_size": 8.4}, "r²SCAN-D4 against ωB97M-V": {"on_each_member's_sign": {"agree": 46, "disagree": 0}, "on_each_pair's_order": {"agree": 951, "disagree": 6, "too_close_to_tell": 78}, "mean_difference": -0.146, "mean_absolute_difference_as_percent_of_the_mean_size": 10.3, "mean_absolute_difference_in_changes_between_members_as_percent_of_their_mean_size": 15.0}, "B2GP-PLYP-D3(BJ) against ωB97M-V": {"on_each_member's_sign": {"agree": 46, "disagree": 0}, "on_each_pair's_order": {"agree": 934, "disagree": 15, "too_close_to_tell": 86}, "mean_difference": 0.0135, "mean_absolute_difference_as_percent_of_the_mean_size": 4.8, "mean_absolute_difference_in_changes_between_members_as_percent_of_their_mean_size": 12.0}, "CCSD(T) against ωB97M-V": {"on_each_member's_sign": {"agree": 39, "disagree": 0}, "on_each_pair's_order": {"agree": 685, "disagree": 11, "too_close_to_tell": 45}, "mean_difference": -0.0538, "mean_absolute_difference_as_percent_of_the_mean_size": 4.4, "mean_absolute_difference_in_changes_between_members_as_percent_of_their_mean_size": 9.0}}}]}